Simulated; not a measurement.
{"formula": "Mg7Ga4", "space_group": "P-6m2", "property": "orbital make-up of the electronic states", "method": {"name": "r²SCAN, with Löwdin's projections of the states", "program": "our DFT code", "known_error": "In our tests on 61 crystals, our DFT code and VASP agreed within 0.05 eV on a centre and 1 point on a share nine times in ten, but another choice of orbitals often changes a share by 10 to 60% of itself, and typically moves a centre by 0.1 eV, or by 0.3 for an early metal's d and 0.7 for a metal's p."}, "notes": ["Our DFT code projects the states on free atoms' orbitals, made orthogonal by Löwdin's method, and our own script averages over energy, so counts and shares are approximate.", "A shell's centre is the mean energy of the middle 80% of its filled states, over all its element's atoms, and its marks are the means around their 10% and 90% points. Its count includes its share of the bonds, so a formally empty shell has one too.", "Energies are from the Fermi level, and states are counted down to −17 eV. A shell may have gaps between its marks, so its centre is a mean and needn't be a level. Weight in a distant band can pull a mark far out, and the centre too.", "Densities of states are of both spins, and are converged to about 5%, except beside narrow peaks and in dips. Those at the Fermi level are averaged over about 0.1 eV, so beside a steep edge they take in its tail.", "The rest of the states lies in shells that aren't named, such as most elements' outer s, or in no orbital, as between the atoms. Most metals' empty p shells aren't projected on, so their neighbours' counts and shares take in part of that weight."], "structure": {"cell": {"a": 8.889, "c": 3.213}, "sites": [["Mg", "1a", 0, 0, 0], ["Mg", "3j", 0.5328, 0.4672, 0], ["Mg", "3k", 0.1881, 0.8119, 0.5], ["Ga", "1c", "1/3", "2/3", 0], ["Ga", "3k", 0.8349, 0.1651, 0.5]], "relaxed_in": "r²SCAN", "starting_structure": "a calculated one from the Alexandria database"}, "values": {"filled_shells": {"Ga 4s": {"electrons_per_atom": 1.6, "centre_eV": -6.27, "lower_mark_eV": -8.4, "upper_mark_eV": -2.2}, "Ga 4p": {"electrons_per_atom": 3.4, "centre_eV": -2.42, "lower_mark_eV": -5.6, "upper_mark_eV": -0.5}}, "states_at_the_fermi_level_per_eV_per_atom": 0.28, "mean_states_per_eV_per_atom_in_ranges_from_the_fermi_level": {"−1.5 to 0 eV": 0.36, "−0.3 to 0 eV": 0.29, "0 to 0.3 eV": 0.24, "0 to 1.5 eV": 0.31}, "shares_at_the_fermi_level_percent": {"Ga 4p": 70, "Ga 4s": 7, "the rest": 22}, "states_at_the_fermi_level_per_eV_per_atom_of_its_element": {"Ga 4s": 0.055, "Ga 4p": 0.54}}, "ground_state": {"method": "r²SCAN", "program": "our DFT code", "energy_above_hull_meV_per_atom": 12, "magnetic_order": "none"}, "notes_on_the_results": {"notes": ["Within 1.5 eV of the Fermi level the density of states, per eV and atom and averaged over about 0.1 eV, is highest (0.42) at the lower end of that range. Within 1.5 eV of the Fermi level it is lowest (0.23) at +0.20 eV."]}, "run_times": {"this_property": ["Our DFT code, r²SCAN single point with density of states (11 atoms, 275 k-points, 1,620-point k-mesh for the density of states): 23 s on 16 vCPUs (AMD EPYC)."]}}